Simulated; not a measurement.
{"formula": "Cr3PtN", "space_group": "P-4m2", "property": "surface energy and work function", "of": {"face": "(1 0 0)", "terminations": ["Cr2N, with CrPt at 1.96 Å beneath it as cut", "CrPt, with Cr2N at 1.96 Å beneath it as cut"]}, "method": {"name": "r²SCAN on a slab", "program": "dft", "known_error": "In our r²SCAN tests on four faces of Fe and Ni, work functions were 0.25 to 1.0 eV too low, and Fe's mean surface energy matched measurement; other magnets' are untested."}, "notes": ["The slab was started in the crystal's magnetic order, and no other was tried at the face.", "The surface stress is rough: in our test on one face of a metal, it went from 0.8 to 1.9 N/m with the mesh and the thickness.", "The moments are sizes, for each element's outermost atoms, however deep those lie. Each is within a sphere whose radius is about 0.4 of its atom's shortest bond, so a change in that bond at the face changes the value by that alone.", "The cut breaks 25.4 Cr–Cr (2.73 to 2.89 Å), 25.4 Cr–Pt (2.73 to 2.89 Å) and 6.3 Cr–N (1.97 Å) bonds per nm², for the two new faces together.", "The slab's two sides differ, so its energy and stress are their means, and any pair of numbers is in the order of the terminations.", "The slab is bare and stoichiometric. A learned potential (PET-OMat) chose its cut and starting positions, from which r²SCAN relaxed it, with its middle held. A reconstruction may have been missed, and no other thickness was tried.", "The values leave out spin–orbit coupling.", "The remaining notes are on the crystal's structure and ground state.", "A non-collinear magnetic order, of which none was calculated, may be lower.", "r²SCAN can give a metal moments that are too large, or that the real one lacks, and can choose the wrong order.", "r²SCAN puts the magnetic metals Cr, Fe and Co too low in energy beside many of their compounds, so this crystal's energy above the hull may be too high."], "values": {"mean_surface_energy_J_per_m2": 1.81, "work_function_eV": [4.05, 3.92], "mean_tensile_surface_stress_averaged_over_directions_N_per_m": 1.8, "outer_atoms_move_out_from_slab_middle_A": [{"Cr": -0.07, "N": 0.12}, {"Cr": 0.04, "Pt": -0.2}], "moment_within_spheres_of_topmost_atoms_μB": [{"Cr": 2.58}, {"Cr": 2.78}], "their_moment_within_spheres_in_the_crystal_μB": [{"Cr": 2.41}, {"Cr": 2.35}]}, "structure": {"cell": {"a": 3.926, "c": 4.015}, "sites": [["Cr", "1a", 0, 0, 0], ["Cr", "2g", 0, 0.5, 0.473], ["Pt", "1b", 0.5, 0.5, 0], ["N", "1d", 0, 0, 0.5]], "relaxed_in": "r²SCAN", "starting_structure": "a calculated one from the Materials Project", "slab": {"atoms": 30, "thickness_A": 11.8, "surface_cell": {"a": 3.93, "b": 8.03, "gamma": 90.0}}}, "ground_state": {"method": "r²SCAN", "program": "dft", "energy_above_hull_meV_per_atom": 18, "magnetic_order": "antiferromagnetic"}, "notes_on_the_results": {"notes": ["The remaining notes are on the crystal's structure and ground state.", "The crystal's relaxation began in space group Pm-3m with 5 atoms in the primitive cell, and didn't keep that symmetry."]}, "run_times": {"this_property": ["The learned potential PET-OMat, first guess at the structure, which DFT may not use (10 atoms): 10 s on 4 vCPUs (AMD EPYC).", "The learned potential PET-OMat, screening and relaxations of candidate slabs, 3 runs (at most 96 atoms): from 39 s (1 face) to 2.0 min (12 faces) on 16 vCPUs (AMD EPYC), summing to 3.4 min.", "r²SCAN relaxation in a fixed cell, 5 runs (spin-polarised, cell with vacuum): from 1.7 min (20 atoms, 100 k-points, 6 steps) to 6.5 min (40 atoms, 40 k-points, 10 steps) on 16 vCPUs (Intel Xeon), summing to 19 min.", "r²SCAN single point, 8 runs (spin-polarised): from 28 s (10 atoms, 1,764 k-points) to 4.8 min (40 atoms, 70 k-points, cell with vacuum) on 16 vCPUs (Intel Xeon), summing to 16 min.", "Together these used 10 vCPU-hours.", "These runs were for 5 cuts of its faces together."]}}